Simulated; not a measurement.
{"formula": "TlFe(SO4)2", "space_group": "R-3", "property": "effective masses", "method": {"name": "r²SCAN+U without spin–orbit coupling or phonons, as the bare bands' conductivity masses, averaged over each edge's carriers at 300 K", "program": "The DFT code and BoltzTraP2 26.3.1"}, "notes": ["A carrier's mass is the harmonic mean over directions.", "The distance to the next band is the least at one k-point, among the states within 0.1 eV of the edge.", "The masses are averaged over magnetic domains.", "The moments are held in their order, which a real crystal may have lost at 300 K. Another order, even of nearly the same energy, can halve or double a heavy mass.", "Values are capped at 50 mₑ. A heavier mass is only rough, and the interpolation's noise can make it far too light.", "These masses can depend strongly on the U, and with the same U two codes differed by a quarter in one of our tests. Real carriers in such a crystal may hop as small polarons, which are left out.", "The remaining notes are on the crystal's structure and ground state.", "In our tests on oxides, the gap in r²SCAN with a U missed measured ones by 0.5 eV on average, and was about as often too wide as too narrow.", "r²SCAN+U can choose the wrong magnetic order, or give one to a crystal that really has none."], "caution": "Some of these results are doubtful; see the notes after them.", "structure": {"cell": {"a": 4.849, "c": 24.737}, "sites": [["Tl", "3a", 0, 0, 0], ["Fe", "3b", 0, 0, 0.5], ["S", "6c", 0, 0, 0.2347], ["O", "6c", 0, 0, 0.2935], ["O", "18f", 0.0287, 0.3972, 0.8811]], "relaxed_in": "r²SCAN+U (U = 2.5 eV on Fe)", "starting_structure": "a calculated one from the Alexandria database"}, "values": {"electron_mass_mₑ": 14, "electron_masses_by_direction_mₑ": {"in the ab plane": 9.6, "along c": "over 50"}, "electron_density_of_states_mass_mₑ": 15, "effective_density_of_conduction_states_at_300_K_per_cm3": 1.5e+21, "distance_to_the_next_conduction_band_of_its_spin_eV": 0.0, "hole_mass_mₑ": 6.3, "hole_masses_by_direction_mₑ": {"in the ab plane": 6.0, "along c": 7.0}, "hole_density_of_states_mass_mₑ": 14, "effective_density_of_valence_states_at_300_K_per_cm3": 1.3e+21, "distance_to_the_next_valence_band_of_its_spin_eV": 0.01}, "ground_state": {"method": "r²SCAN+U", "program": "dft", "energy_above_hull_meV_per_atom": 0, "magnetic_order": "antiferromagnetic"}, "notes_on_the_results": {"notes": ["Electrons: 9.56 mₑ in the ab plane and 970 along c, with a harmonic mean of 14.3. Their density-of-states mass, with all bands and valleys, is 15.1 mₑ. At the edge's own wavevector, the next band of its spin lies 0.11 eV higher. Among the states within 0.1 eV of the edge, that vertical distance falls to zero.", "The magnetic cell is twice as large as the crystal's primitive cell. That folds the bands, so the next band can be the same one, brought from another wavevector.", "A check of the slopes at some points suggests that the interpolation makes the electrons about 8% too light."], "on_the_method": {"known_error": "We have no test on magnets or on bands as narrow as its electrons' and holes', whose masses depend strongly on the functional and the U, and whose real carriers often hop as small polarons."}}, "run_times": {"this_property": ["r²SCAN+U single point with band energies, 6 runs (24 atoms, 128 k-points, spin-polarised): from 24 s (bands at 1 k-point) to 99 s (bands at 320 k-points) on 16 vCPUs (Intel Xeon), summing to 7.1 min.", "BoltzTraP2, band interpolation and Boltzmann transport (24 atoms, 14 bands, 624 irreducible k-points): 8 s on 4 vCPUs (Intel Xeon).", "Together these used 1.9 vCPU-hours."]}}